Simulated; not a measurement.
{"formula": "Rb3Pm2AcSe6", "space_group": "C2/m", "property": "band gap", "method": {"name": "HSE06, without phonons or spin–orbit coupling, but for the values that name the coupling", "program": "our DFT code", "known_error": "In our tests on six semiconductors with 4f electrons in the core, HSE06's gap was narrower than the measured one, mostly an edge of absorption, by 0.35 eV on average and by up to 0.6."}, "notes": ["Real 4f levels can lie within the gap, and absorb light below it.", "Coordinates of k are in the reciprocal axes of the conventional cell.", "The remaining notes are on the crystal's structure and ground state.", "Pm is calculated as trivalent, with its 4f electrons held in the core, so their moment and levels are left out. Its PAW file is pslibrary's, regenerated with an added f projector that was set by agreement with VASP.", "The ground state's values with spin–orbit coupling are our DFT code's without it, plus the changes that VASP finds in r²SCAN, since our DFT code can't add it with our PAW files that hold 4f electrons in the core."], "caution": "The crystal's structure or ground state is in some doubt; see the notes after the results.", "structure": {"cell": {"a": 7.618, "b": 13.195, "c": 8.308, "beta": 107.82}, "sites": [["Rb", "2a", 0, 0, 0], ["Rb", "4g", 0, 0.3355, 0], ["Pm", "4h", 0, 0.1669, 0.5], ["Ac", "2d", 0, 0.5, 0.5], ["Se", "4i", 0.2218, 0, 0.7045], ["Se", "8j", 0.2417, 0.3268, 0.7052]], "relaxed_in": "r²SCAN+rVV10", "starting_structure": "a calculated one from the Alexandria database"}, "values": {"band_gap_eV": 2.88, "gap_type": "indirect", "valence_top_at": "Γ", "conduction_bottom_at": "zone-boundary point k = (0, 1, 0)", "least_direct_gap_eV": 3.2, "least_direct_gap_at": "zone-boundary point k = (0, 1, 0)", "band_gap_with_spin_orbit_eV": 2.72, "least_direct_gap_with_spin_orbit_eV": 3.13}, "ground_state": {"method": "r²SCAN+rVV10", "program": "our DFT code", "energy_above_hull_meV_per_atom": 6, "band_gap_eV": 2.4, "band_gap_with_spin_orbit_eV": 2.24, "magnetic_order_without_4f_moments": "none"}, "notes_on_the_results": {"notes": ["The gap with spin–orbit coupling is HSE06's, less the 0.16 eV that the coupling takes from the gap in VASP's r²SCAN on this structure. That is only an estimate, and may be too wide, since VASP's band edges weren't searched for. The least direct gap with it is estimated in the same way. The coupling can't be added in our DFT code, since our PAW files with 4f electrons in the core are only scalar-relativistic.", "The remaining notes are on the crystal's structure and ground state.", "The ground state's band edges weren't searched for again with spin–orbit coupling, so its gap with that may be too wide."]}, "run_times": {"this_property": ["Our DFT code, HSE06 single point with band energies (12 atoms, 3×3×3 k-mesh, bands at 5 k-points): 2.6 min on 32 vCPUs (Intel Xeon)."]}}